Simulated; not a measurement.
{"formula": "Ba4Ti11O26", "space_group": "P1", "property": "surface energy and band edges", "of": {"face": "(0 1 -2)", "terminations": ["Ti7O14, with Ti2O4 at 1.86 Å beneath it as cut", "Ba4Ti2O8, with Ti2O4 at 0.32 Å beneath it as cut"]}, "method": {"name": "r²SCAN on a slab, with HSE06 for the band edges that are marked so", "program": "dft", "known_error": "We haven't tested such a face's values against measurement."}, "notes": ["The slab's two sides differ, so its energy and stress are their means, and any pair of numbers is in the order of the terminations.", "The slab is bare and stoichiometric. A learned potential (PET-OMat) chose its cut and starting positions, from which r²SCAN relaxed it, with its middle held. A reconstruction may have been missed.", "The remaining notes are on the crystal's structure and ground state.", "In a wide-gap oxide of Ti, V, Nb, Ta, Mo or W, the gap in r²SCAN is typically 0 to 15% below the measured edge of absorption, by our tests."], "caution": "The crystal's structure or ground state is in some doubt; see the notes after the results.", "structure": {"cell": {"a": 7.769, "b": 7.886, "c": 9.938, "alpha": 91.8, "beta": 113.01, "gamma": 104.22}, "sites": [["Ba", "1a", 0, 0, 0], ["Ba", "1a", 0.1627, 0.798, 0.4339], ["Ba", "1a", 0.5135, 0.9904, 0.0004], ["Ba", "1a", 0.6832, 0.7987, 0.4357], ["Ti", "1a", 0.041, 0.5591, 0.7904], ["Ti", "1a", 0.1557, 0.2394, 0.6748], ["Ti", "1a", 0.2349, 0.6603, 0.127], ["Ti", "1a", 0.3424, 0.4285, 0.4612], ["Ti", "1a", 0.3741, 0.3995, 0.0114], ["Ti", "1a", 0.4549, 0.1422, 0.3256], ["Ti", "1a", 0.5479, 0.5709, 0.7954], ["Ti", "1a", 0.6503, 0.2376, 0.6721], ["Ti", "1a", 0.843, 0.4253, 0.4583], ["Ti", "1a", 0.8507, 0.4028, 0.0109], ["Ti", "1a", 0.9528, 0.1406, 0.3227], ["O", "1a", 0.0328, 0.0519, 0.5282], ["O", "1a", 0.0934, 0.3872, 0.4763], ["O", "1a", 0.1059, 0.4229, 0.9874], ["O", "1a", 0.1617, 0.7554, 0.9326], ["O", "1a", 0.2218, 0.1618, 0.8493], ["O", "1a", 0.2239, 0.1773, 0.3409], ["O", "1a", 0.2826, 0.4999, 0.803], ["O", "1a", 0.3049, 0.5651, 0.3143], ["O", "1a", 0.3487, 0.9048, 0.2291], ["O", "1a", 0.3955, 0.2408, 0.1456], ["O", "1a", 0.4095, 0.3001, 0.6545], ["O", "1a", 0.4582, 0.6211, 0.115], ["O", "1a", 0.4684, 0.6308, 0.6014], ["O", "1a", 0.5314, 0.0482, 0.524], ["O", "1a", 0.5847, 0.3776, 0.4704], ["O", "1a", 0.5935, 0.4145, 0.9676], ["O", "1a", 0.6493, 0.78, 0.89], ["O", "1a", 0.7216, 0.1649, 0.8478], ["O", "1a", 0.7217, 0.1772, 0.3461], ["O", "1a", 0.7829, 0.4999, 0.8015], ["O", "1a", 0.812, 0.5632, 0.3306], ["O", "1a", 0.8547, 0.9266, 0.2346], ["O", "1a", 0.8853, 0.2496, 0.1446], ["O", "1a", 0.9158, 0.3058, 0.6661], ["O", "1a", 0.973, 0.6416, 0.6161], ["O", "1a", 0.982, 0.6253, 0.115]], "relaxed_in": "r²SCAN", "starting_structure": "a calculated one from the Materials Project", "slab": {"atoms": 205, "thickness_A": 20.8, "surface_cell": {"a": 7.77, "b": 16.66, "gamma": 90.0}}}, "values": {"mean_surface_energy_J_per_m2": 0.93, "ionisation_energy_eV": null, "electron_affinity_eV": null, "mean_tensile_surface_stress_averaged_over_directions_N_per_m": 0.8, "outer_atoms_move_out_from_slab_middle_A": [{"Ti": {"least": -0.32, "greatest": 0.19}, "O": {"least": -0.27, "greatest": 0.64}}, {"Ba": -0.22, "O": {"least": -0.1, "greatest": 0.57}, "Ti": {"least": -0.25, "greatest": -0.06}}]}, "ground_state": {"method": "r²SCAN", "program": "dft", "energy_above_hull_meV_per_atom": 35, "magnetic_order": "none"}, "notes_on_the_results": {"notes": ["Once relaxed, the slab seems to have an electric field inside, which tilts its levels from one face to the other. So its levels are unreliable, and aren't given as values.", "The cut breaks 9.3 Ba–O (2.76 to 3.14 Å) and 8.5 Ti–O (1.80 to 2.27 Å) bonds per nm², besides 0.8 Ba–O (3.25 Å) contacts, for the two new faces together.", "The remaining notes are on the crystal's structure and ground state.", "Another structure of this formula, one from the Materials Project in space group P1 too but with its atoms arranged differently, lies 12 meV per atom below the crystal."]}, "run_times": {"this_property": ["The learned potential PET-OMat, first guess at the structure, which DFT may not use (41 atoms): 20 s on 4 vCPUs (AMD EPYC).", "The learned potential PET-OMat, screening and relaxations of candidate slabs, 6 runs: from 2.4 min (at most 128 atoms, 1 face) to 11 min (at most 128 atoms, 13 faces) on 16 vCPUs, summing to 28 min.", "r²SCAN single point, 30 runs: from 12 s (41 atoms, 36 k-points) to 21 min (123 atoms, 42 k-points, cell with vacuum) on 16 vCPUs, summing to 3.0 h.", "r²SCAN single point (205 atoms, 28 k-points, cell with vacuum): 11 min on 32 vCPUs (Intel Xeon).", "r²SCAN relaxation in a fixed cell, 2 runs (3 k-points, cell with vacuum, 9 steps): 3.8 min (123 atoms) and 6.1 min (205 atoms) on 16 vCPUs (Intel Xeon).", "r²SCAN single point with band energies, 3 runs: from 16 s (41 atoms, 18 k-points, bands at 1 k-point) to 11 min (205 atoms, 6 k-points, bands at 17 k-points, cell with vacuum) on 16 vCPUs (Intel Xeon), summing to 12 min.", "HSE06 single point with band energies (41 atoms, 12 k-points, bands at 4 k-points): 1.9 min on 16 vCPUs (Intel Xeon).", "HSE06 single point (123 atoms, 2 k-points, cell with vacuum): 5.1 min on 16 vCPUs (Intel Xeon).", "Together these used 70 vCPU-hours.", "These runs were for 9 cuts of its faces together."]}}